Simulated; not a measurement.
{"material": "R-3c InF₃(10-14) on P2₁/c La₂SiO₅(10-1)", "family": "junctions of semiconductors and insulators", "design": {"substrate": "La2SiO5", "film": "InF3", "fit": 1}, "method": "One abrupt interface between two stoichiometric slabs in vacuum, at 0 K, with the film strained to the substrate. Indices are on the axes of each space group's standard setting. Each crystal was relaxed beforehand in r²SCAN+rVV10 in VASP. The learned potential PET-MAD ranked its faces and endings, and with D3 chose the arrangement, and but for magnetic metals and some other magnets set the film's thinning and inner displacements and each slab's far face, which DFT holds as they are. r²SCAN+rVV10 in our DFT code (PAW, 480 eV, dipole correction) relaxed up to 6 Å on each side of the interface, and the same atoms of each slab alone, for up to three pairs of endings. The values are those of the pair with the highest work of separation less the cost of its two cuts, which is the potential's less what the bare slabs gain in DFT. Band edges are those of the unstrained bulk crystals in HSE06, plus any spin–orbit shift from r²SCAN in VASP, lined up by the atoms' potentials in each slab's middle, and followed to the interface along any field there.", "check_against_measurements": {"summary": "The valence offsets were compared with published measurements on 103 pairs, whatever face was measured, and the conduction offsets on 40, many of them derived from measured gaps. They were 0.91 and 0.93 eV off (root mean square). Half of the valence offsets were within 0.38 eV, but 19 missed by over 1 eV, and the worst by 3.9 eV. Sorted afterwards, those with a face that is said to be made neutral by a partly filled plane, or with a warning of a field, did no better than predicting no change, and those with a gap of over 6 eV were about 1.2 eV off. The work and the dipole are unchecked. About a fifth of the library was added after this comparison: most of its magnets, ordered alloys and semimetals, every crystal of over 24 atoms, and those with Pr, Nd or a noble gas.", "properties": {"valence offset": {"bar": "missed, with a mean error in a change of 0.92 eV, against a bar of 0.35 and 1.76 for predicting no change", "least_change_taken_as_resolved": "0.95 eV"}, "conduction offset": {"bar": "missed, with a mean error in a change of 0.70 eV, against a bar of 0.35 and 1.42 for predicting no change", "least_change_taken_as_resolved": "0.95 eV"}}}, "known_limit": "Our DFT code often warns that a k-mesh, which is shifted off Γ, lacks the crystal's symmetry. For 107 bulk crystals with that warning, the HSE06 gaps were within 0.1 eV of VASP's. Its effect on the slabs is untested.", "warnings": ["Only those faces of La₂SiO₅ that have small cells were tried, so it may have one of lower energy.", "Nothing tests how far the two crystals would react in time, or whether this interface could be grown. Other faces, endings or oxygen contents can give very different values."], "caution": "Some of these results are doubtful; see the notes after them.", "substrate": {"formula": "La2SiO5", "space_group": "P2_1/c", "lattice_lengths_A": [9.279, 7.502, 7.012], "face": "(10-1)", "cells_in_the_ending": 1, "outer_planes_before_relaxing": "O₂, O₃ at 0.4 Å, La₂Si at 1.0 Å, La₂Si at 1.3 Å", "on_the_relaxed_bare_face": "each element's outermost atom lies at a depth of 0.0 Å for O, 0.9 Å for La and 1.0 Å for Si", "hse06_gap_eV": 6.24, "r2scan_rvv10_gap_without_spin_orbit_coupling_eV": 5.07, "spin_orbit_coupling_included": true, "bare_ionisation_energy_eV": 6.96, "bare_electron_affinity_eV": 0.72}, "film": {"formula": "InF3", "space_group": "R-3c", "lattice_lengths_A": [5.083, 5.083, 14.821], "face": "(10-14)", "cells_in_the_ending": 1, "outer_planes_before_relaxing": "F₂, In₂F₂ at 1.0 Å, F₂ at 1.9 Å, F₂ at 2.8 Å", "on_the_relaxed_bare_face": "each element's outermost atom lies at a depth of 0.0 Å for F and 1.5 Å for In", "note": "The lattice lengths are the unstrained crystal's, and the bare levels the strained film's.", "hse06_gap_eV": 6.44, "r2scan_rvv10_gap_without_spin_orbit_coupling_eV": 5.04, "spin_orbit_coupling_included": true, "bare_ionisation_energy_eV": 11.3, "bare_electron_affinity_eV": 4.86}, "fit": "2 cells of InF₃(10-14) on 1 of La₂SiO₅(10-1), with [20-2-1] along [010], in 72.6 Å² and 208 atoms; the film is strained by −2.2% and −4.8% in the plane and +3.4% along its normal", "values": {"valence_offset_eV": -2.78, "conduction_offset_eV": -2.58, "work_of_separation_J_per_m2": 1.49, "shortest_distance_across_A": 2.12, "interface_dipole_eV": 1.56, "alignment": "staggered (type II), with the lower conduction edge in InF₃ and the higher valence edge in La₂SiO₅"}, "standard_errors": {}, "definitions": {"valence_offset_eV": "The film's valence edge less the substrate's.", "conduction_offset_eV": "The film's conduction edge less the substrate's.", "work_of_separation_J_per_m2": "The energy to part the interface into two relaxed slabs, with the film still strained.", "shortest_distance_across_A": "The shortest distance between an atom of the substrate and one of the film.", "interface_dipole_eV": "How far joining raises the film's levels against the substrate's, from where a common vacuum level puts them."}, "search": ["the learned potential PET-MAD, with D3's dispersion, relaxed 32 placings, and has a work of separation of 1.73 J/m² for this one", "La₂SiO₅ ends, before relaxing and in one cell of its face, in O₂, O₃ at 0.4 Å, La₂Si at 1.0 Å, La₂Si at 1.3 Å", "InF₃ ends, before relaxing and in one cell of its face, in F₂, In₂F₂ at 1.0 Å, F₂ at 1.9 Å, F₂ at 2.8 Å"], "other_endings": [], "bonding": "shortest distance across 2.12 Å (In–O, the film's atom first); contacts within 1.17 times their covalent radii and 0.7 Å of both atoms' shortest: In–O 5.5 per nm² at 2.12–2.17 Å, F–La 9.6 per nm² at 2.34–2.70 Å", "structure": {"cell_A": [[7.502, 0.0, 0.0], [0.0, 9.682, 0.0], [0.0, 0.0, 53.76]], "symbols": "O O O O O La La Si Si La La O O O O O O O O O O La La Si Si La La O O O O O O O O O O La La Si Si La La O O O O O O O O O O La La Si Si La La O O O O O O O O O O La La Si Si La La O O O O O O O O O O La La Si Si La La O O O O O F F In In F F F F F F In In F F F F F F In In F F F F F F In In F F F F F F In In F F F F F F In In F F F F F F In In F F F F F F In In F F F F F F In In F F F F F F In In F F F F F F In In F F F F F F In In F F F F F F In In F F F F F F In In F F F F", "substrate_atoms": 96, "positions_from_the_learned_potential_A": [[0.63, 5.78, 7.44], [3.93, 2.33, 7.72], [2.77, 9.48, 7.87], [5.67, 4.46, 7.99], [6.58, 9.47, 8.1], [2.7, 4.43, 8.28], [0.91, 8.07, 8.36], [6.99, 5.23, 8.48], [3.11, 1.22, 8.58], [4.74, 8.19, 8.78], [6.19, 2.09, 8.76], [2.89, 6.65, 9.06], [1.83, 2.0, 9.18], [6.57, 6.59, 9.33], [0.35, 4.16, 9.39], [4.26, 0.77, 9.69], [3.22, 4.27, 10.56], [7.19, 0.87, 10.86], [0.99, 8.15, 10.86], [5.61, 2.99, 11.03], [4.7, 7.98, 11.12], [1.1, 2.95, 11.37], [2.81, 6.58, 11.51], [4.33, 3.73, 11.66], [0.56, 9.49, 11.73], [6.57, 6.62, 11.87], [4.9, 0.58, 12.0], [0.97, 5.25, 12.27], [1.84, 0.55, 12.36], [4.74, 5.08, 12.49], [3.47, 2.67, 12.56], [6.97, 8.92, 12.82], [0.53, 2.81, 13.75], [4.03, 9.06, 14.01], [2.76, 6.65, 14.08], [5.65, 1.49, 14.22], [6.55, 6.49, 14.3], [2.6, 1.5, 14.59], [0.94, 5.1, 14.7], [6.92, 2.26, 14.83], [3.17, 8.0, 14.92], [4.69, 5.16, 15.05], [6.35, 8.77, 15.17], [2.8, 3.77, 15.45], [1.89, 8.77, 15.54], [6.51, 3.61, 15.67], [0.28, 1.21, 15.74], [4.28, 7.45, 16.0], [3.22, 1.35, 16.94], [7.22, 7.59, 17.2], [0.99, 5.19, 17.27], [5.61, 0.03, 17.4], [4.7, 5.03, 17.48], [1.15, 0.03, 17.77], [2.82, 3.64, 17.89], [4.34, 0.79, 18.02], [0.58, 6.54, 18.1], [6.57, 3.7, 18.24], [4.91, 7.3, 18.35], [0.95, 2.31, 18.64], [1.86, 7.31, 18.72], [4.74, 2.14, 18.86], [3.47, 9.42, 18.93], [6.97, 5.98, 19.19], [0.53, 9.56, 20.12], [4.05, 6.14, 20.32], [2.66, 3.78, 20.36], [5.68, 8.27, 20.57], [6.55, 3.53, 20.63], [2.62, 8.28, 21.03], [0.93, 2.18, 21.12], [6.95, 9.0, 21.24], [3.18, 5.07, 21.2], [4.71, 2.12, 21.42], [6.44, 5.8, 21.51], [2.75, 0.91, 21.85], [1.99, 5.87, 21.93], [6.54, 0.64, 22.12], [0.34, 7.96, 22.12], [4.29, 4.4, 22.19], [3.29, 8.38, 23.34], [7.19, 4.69, 23.6], [0.83, 2.27, 23.74], [5.46, 6.71, 23.39], [4.71, 2.08, 23.82], [1.16, 6.8, 24.25], [2.78, 0.85, 24.44], [4.34, 7.5, 24.22], [0.41, 3.61, 24.58], [6.51, 0.79, 24.8], [4.68, 4.42, 24.5], [1.07, 9.11, 25.2], [1.69, 4.33, 25.26], [5.11, 8.49, 25.25], [3.37, 6.37, 24.87], [6.74, 3.13, 25.65], [4.98, 5.02, 46.32], [1.37, 7.44, 46.28], [0.57, 3.68, 44.87], [4.3, 3.9, 44.9], [2.39, 4.7, 44.79], [6.15, 7.76, 44.87], [3.54, 7.09, 43.91], [7.3, 5.34, 43.92], [0.89, 7.77, 42.96], [4.67, 4.65, 42.99], [3.82, 6.24, 41.99], [0.06, 6.15, 41.99], [5.72, 7.06, 42.0], [1.96, 5.35, 41.98], [6.77, 4.56, 40.97], [3.04, 7.85, 40.98], [4.15, 5.41, 40.1], [0.39, 7.01, 40.11], [7.12, 3.78, 39.07], [3.37, 3.78, 39.08], [1.5, 4.63, 39.08], [5.24, 7.78, 39.07], [2.58, 7.0, 38.04], [6.35, 5.4, 38.04], [7.44, 7.83, 37.17], [3.68, 4.59, 37.18], [2.91, 6.2, 36.14], [6.66, 6.2, 36.14], [4.79, 7.05, 36.15], [1.03, 5.36, 36.14], [5.88, 4.58, 35.11], [2.14, 7.82, 35.11], [3.24, 5.41, 34.24], [6.98, 7.01, 34.24], [6.21, 3.78, 33.21], [2.45, 3.78, 33.21], [0.58, 4.63, 33.22], [4.33, 7.78, 33.21], [1.67, 7.0, 32.18], [5.44, 5.4, 32.18], [6.54, 7.92, 31.27], [2.78, 4.56, 31.29], [1.98, 6.18, 30.29], [5.74, 6.29, 30.34], [3.84, 7.08, 30.25], [0.09, 5.38, 30.37], [5.13, 4.6, 29.3], [1.06, 7.68, 29.17], [2.7, 5.34, 28.46], [5.9, 7.17, 28.41], [5.95, 3.96, 27.54], [1.99, 3.78, 27.31], [0.26, 4.77, 27.83], [3.08, 7.81, 27.18], [0.48, 6.87, 26.45], [5.57, 5.57, 26.31], [4.98, 0.18, 46.32], [1.37, 2.6, 46.28], [0.57, 8.52, 44.87], [4.3, 8.74, 44.9], [2.39, 9.54, 44.79], [6.15, 2.92, 44.87], [3.54, 2.25, 43.91], [7.3, 0.5, 43.92], [0.89, 2.93, 42.96], [4.67, 9.49, 42.99], [3.82, 1.4, 41.99], [0.06, 1.31, 41.99], [5.72, 2.22, 42.0], [1.96, 0.51, 41.98], [6.77, 9.4, 40.97], [3.04, 3.0, 40.98], [4.15, 0.56, 40.1], [0.39, 2.17, 40.11], [7.12, 8.62, 39.07], [3.37, 8.62, 39.08], [1.5, 9.47, 39.08], [5.24, 2.94, 39.07], [2.58, 2.16, 38.04], [6.35, 0.56, 38.04], [7.44, 2.98, 37.17], [3.68, 9.43, 37.18], [2.91, 1.36, 36.14], [6.66, 1.36, 36.14], [4.79, 2.21, 36.15], [1.03, 0.52, 36.14], [5.88, 9.42, 35.11], [2.14, 2.98, 35.11], [3.24, 0.56, 34.24], [6.98, 2.17, 34.24], [6.21, 8.62, 33.21], [2.45, 8.62, 33.21], [0.58, 9.47, 33.22], [4.33, 2.94, 33.21], [1.67, 2.16, 32.18], [5.44, 0.56, 32.18], [6.57, 2.98, 31.29], [2.8, 9.39, 31.3], [2.01, 1.32, 30.32], [5.74, 1.37, 30.33], [3.87, 2.21, 30.15], [0.12, 0.52, 30.17], [4.84, 9.51, 29.26], [1.46, 2.89, 29.1], [2.24, 0.35, 28.42], [6.19, 2.14, 28.42], [4.9, 8.68, 27.39], [1.16, 8.63, 27.33], [6.81, 9.6, 27.21], [4.01, 3.47, 26.75], [1.68, 1.91, 26.39], [4.42, 0.88, 26.42]], "relaxed_positions_A": [[0.63, 5.78, 7.44], [3.93, 2.33, 7.72], [2.77, 9.48, 7.87], [5.67, 4.46, 7.99], [6.58, 9.47, 8.1], [2.7, 4.43, 8.28], [0.91, 8.07, 8.36], [6.99, 5.23, 8.48], [3.11, 1.22, 8.58], [4.74, 8.19, 8.78], [6.19, 2.09, 8.76], [2.89, 6.65, 9.06], [1.83, 2.0, 9.18], [6.57, 6.59, 9.33], [0.35, 4.16, 9.39], [4.26, 0.77, 9.69], [3.22, 4.27, 10.56], [7.19, 0.87, 10.86], [0.99, 8.15, 10.86], [5.61, 2.99, 11.03], [4.7, 7.98, 11.12], [1.1, 2.95, 11.37], [2.81, 6.58, 11.51], [4.33, 3.73, 11.66], [0.56, 9.49, 11.73], [6.57, 6.62, 11.87], [4.9, 0.58, 12.0], [0.97, 5.25, 12.27], [1.84, 0.55, 12.36], [4.74, 5.08, 12.49], [3.47, 2.67, 12.56], [6.97, 8.92, 12.82], [0.53, 2.81, 13.75], [4.03, 9.06, 14.01], [2.76, 6.65, 14.08], [5.65, 1.49, 14.22], [6.55, 6.49, 14.3], [2.6, 1.5, 14.59], [0.94, 5.1, 14.7], [6.92, 2.26, 14.83], [3.17, 8.0, 14.92], [4.69, 5.16, 15.05], [6.35, 8.77, 15.17], [2.8, 3.77, 15.45], [1.89, 8.77, 15.54], [6.51, 3.61, 15.67], [0.28, 1.21, 15.74], [4.28, 7.45, 16.0], [3.22, 1.35, 16.94], [7.22, 7.59, 17.2], [0.99, 5.19, 17.27], [5.61, 0.03, 17.4], [4.7, 5.03, 17.48], [1.15, 0.03, 17.77], [2.82, 3.64, 17.89], [4.34, 0.79, 18.02], [0.58, 6.54, 18.1], [6.57, 3.7, 18.24], [4.91, 7.3, 18.35], [0.95, 2.31, 18.64], [1.86, 7.31, 18.72], [4.74, 2.14, 18.86], [3.47, 9.42, 18.93], [6.97, 5.98, 19.19], [0.53, 9.56, 20.12], [4.03, 6.14, 20.36], [2.68, 3.76, 20.39], [5.67, 8.26, 20.61], [6.55, 3.53, 20.66], [2.62, 8.28, 21.0], [0.92, 2.17, 21.08], [6.94, 9.01, 21.24], [3.16, 5.07, 21.23], [4.7, 2.14, 21.4], [6.41, 5.81, 21.49], [2.76, 0.92, 21.89], [1.97, 5.86, 21.96], [6.54, 0.65, 22.13], [0.33, 7.96, 22.14], [4.29, 4.41, 22.23], [3.28, 8.36, 23.34], [7.2, 4.7, 23.63], [0.83, 2.26, 23.75], [5.49, 6.7, 23.46], [4.72, 2.08, 23.84], [1.18, 6.79, 24.22], [2.79, 0.85, 24.4], [4.34, 7.5, 24.24], [0.43, 3.61, 24.58], [6.52, 0.8, 24.77], [4.72, 4.44, 24.52], [1.06, 9.1, 25.21], [1.72, 4.32, 25.26], [5.08, 8.53, 25.26], [3.38, 6.38, 24.92], [6.77, 3.13, 25.68], [4.99, 5.02, 46.33], [1.38, 7.43, 46.29], [0.58, 3.67, 44.89], [4.3, 3.89, 44.91], [2.4, 4.7, 44.8], [6.16, 7.75, 44.88], [3.55, 7.08, 43.92], [7.3, 5.34, 43.93], [0.9, 7.76, 42.98], [4.67, 4.64, 43.0], [3.83, 6.24, 42.0], [0.07, 6.15, 42.0], [5.72, 7.05, 42.01], [1.97, 5.35, 42.0], [6.78, 4.55, 40.99], [3.05, 7.84, 40.99], [4.16, 5.4, 40.11], [0.4, 7.0, 40.12], [7.13, 3.78, 39.09], [3.38, 3.77, 39.09], [1.51, 4.62, 39.1], [5.25, 7.77, 39.08], [2.59, 7.0, 38.06], [6.36, 5.39, 38.06], [7.45, 7.82, 37.18], [3.69, 4.58, 37.19], [2.92, 6.2, 36.15], [6.67, 6.19, 36.16], [4.8, 7.04, 36.17], [1.04, 5.35, 36.15], [5.88, 4.58, 35.13], [2.15, 7.81, 35.12], [3.24, 5.4, 34.25], [6.98, 7.0, 34.26], [6.21, 3.78, 33.22], [2.46, 3.77, 33.22], [0.59, 4.62, 33.23], [4.33, 7.77, 33.22], [1.67, 7.0, 32.19], [5.44, 5.39, 32.19], [6.55, 7.89, 31.31], [2.79, 4.59, 31.33], [1.99, 6.18, 30.26], [5.75, 6.28, 30.33], [3.85, 7.07, 30.35], [0.11, 5.39, 30.46], [5.19, 4.56, 29.33], [1.04, 7.67, 29.18], [2.75, 5.31, 28.5], [5.89, 7.21, 28.45], [5.99, 3.95, 27.53], [2.02, 3.78, 27.29], [0.3, 4.75, 27.92], [3.1, 7.79, 27.28], [0.54, 6.82, 26.47], [5.6, 5.6, 26.38], [4.99, 0.18, 46.33], [1.38, 2.59, 46.29], [0.58, 8.51, 44.89], [4.3, 8.73, 44.91], [2.4, 9.54, 44.8], [6.16, 2.91, 44.88], [3.55, 2.24, 43.92], [7.3, 0.5, 43.93], [0.9, 2.92, 42.98], [4.67, 9.48, 43.0], [3.83, 1.39, 42.0], [0.07, 1.31, 42.0], [5.72, 2.21, 42.01], [1.97, 0.51, 42.0], [6.78, 9.4, 40.99], [3.05, 3.0, 40.99], [4.16, 0.56, 40.11], [0.4, 2.16, 40.12], [7.13, 8.62, 39.09], [3.38, 8.62, 39.09], [1.51, 9.46, 39.1], [5.25, 2.93, 39.08], [2.59, 2.16, 38.06], [6.36, 0.55, 38.06], [7.45, 2.98, 37.18], [3.69, 9.42, 37.19], [2.92, 1.35, 36.15], [6.67, 1.35, 36.16], [4.8, 2.2, 36.17], [1.04, 0.51, 36.15], [5.88, 9.42, 35.13], [2.15, 2.97, 35.12], [3.24, 0.56, 34.25], [6.98, 2.16, 34.26], [6.21, 8.62, 33.22], [2.46, 8.62, 33.22], [0.59, 9.46, 33.23], [4.33, 2.93, 33.22], [1.67, 2.16, 32.19], [5.44, 0.55, 32.19], [6.59, 2.95, 31.35], [2.83, 9.41, 31.34], [2.04, 1.31, 30.31], [5.77, 1.35, 30.33], [3.91, 2.22, 30.27], [0.14, 0.5, 30.28], [4.84, 9.52, 29.28], [1.54, 2.9, 29.12], [2.22, 0.33, 28.46], [6.27, 2.16, 28.48], [4.91, 8.71, 27.38], [1.18, 8.61, 27.29], [6.83, 9.6, 27.25], [4.05, 3.48, 26.8], [1.73, 1.88, 26.44], [4.43, 0.9, 26.47]], "largest_force_eV_per_A": 0.119}, "notes_on_the_results": {"warnings": ["Alone, the slab of InF₃ has rearranged, moving an atom of F by 1.9 Å. Its bare levels are that slab's, and the work is measured against it.", "The calculated cell of InF₃ differs in shape from its measured one by over 5%, so the fit and the strains may not be the real crystal's."]}, "run_times": ["structure search with the learned potential PET-MAD and D3 (208 atoms): 875 s on 16 vCPUs (AMD EPYC).", "r²SCAN+rVV10 potentials and edges of a bulk crystal in our DFT code, 2 runs (8 to 32 atoms): 10 to 19 s each on 16 vCPUs (AMD EPYC, Intel Xeon).", "HSE06 band edges of a bulk crystal in our DFT code (32 atoms): 12 s on 60 vCPUs (AMD EPYC).", "HSE06 band edges of a bulk crystal in our DFT code (8 atoms): 8 s on 16 vCPUs (Intel Xeon).", "r²SCAN+rVV10 relaxation of a slab in our DFT code, 3 runs (96 to 208 atoms): 78 to 703 s each on 16 vCPUs (AMD EPYC, Intel Xeon).", "r²SCAN+rVV10 single point of a slab in our DFT code, 3 runs (96 to 208 atoms): 54 to 657 s each on 16 vCPUs (AMD EPYC)."]}